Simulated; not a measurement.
{"what": "The least recoil energy that knocks Ni off a surface, as in sputtering and in the ion step of plasma atomic layer etching", "surface": "bare Ni(100)", "kick": "It's given to the Ni atom, 25° from the outward normal, towards one azimuth that was drawn at random from those with no atom straight ahead.", "series": "Other records change the material, its ending, the modifier, its coverage, the kicked atoms or the angle.", "method": "Born–Oppenheimer molecular dynamics in plane-wave PAW DFT, with r²SCAN in VASP, a cutoff of 400 eV and no dipole correction. It has a shifted 2×2 mesh, Gaussian smearing of 0.2 eV, whose free energy it follows, and the PAW file Ni.", "search": "The kicked atoms are given one common velocity, and the rest start still, at 0 K. Velocity Verlet moves them on VASP's forces, with no thermostat and a time step that keeps each move under about 0.1 Å. As bonds stretch, the electrons are solved again from spin-polarised starts, and a lower state is taken. A trial near the threshold then goes back to about where that state became the lower. The energy that it still gains is added to the outward motion of the kicked atoms and their ligands. A trial ends once the leading atom has turned back, or has come clear, with whatever it carries, by 2.5 Å more than the covalent radii's sum and at least 4 Å, or by 0.8 Å less once it's over the whole slab and pulled by under 0.2 eV/Å. One that does neither in 1.6 ps or 700 steps, or that nears the slab's next image, counts as not leaving. One that is clear counts as leaving if it has energy to spare. That is its kinetic energy along the normal, less the binding that remains and the numerical drift of the total energy, of which a hot molecule, or one with atoms that weren't kicked, is charged only its rise's share. The binding comes from the slab and the fragment calculated apart, each neutral and as it stands. Kicks are tried until one that takes it off and one that doesn't lie within 6%. That assumes that a stronger kick never does less, which can fail where the atom runs into others or can take them with it. Where that seemed likely, a weaker kick was tried too.", "limits": "This is one site and one direction, and counts only the first flight. What leaves is taken to be neutral, and the electrons stay in their lowest state that was found. Their total spin is free to change, which a real flight may be too quick for, and would then cost more. There are no vibrations, which would spread the threshold, and no spin–orbit coupling, which would lower it for a heavy open-shell atom. It isn't the ion energy at which sputtering begins, since an ion passes on only part of its energy, and that has to be turned outwards.", "check_against_measurements": "Three thresholds in r²SCAN were checked against electron-beam damage. A threshold's largest part is the energy to free an atom, which was checked by 24 elements' cohesive energies, without zero-point or spin–orbit terms. In r²SCAN those are a mean of 0.36 eV (6%) off, and the differences between elements 0.51 eV (25%), of which 94% have the right sign. The three thresholds meet the marks that were set beforehand, but those differences miss theirs, of 20%, so a comparison between elemental solids is rough. Ni's own cohesive energy is 4.64 eV, 4.4% over the measured one (Kittel, 2005).", "slab": "Ni₈₀, over 96 Å². The slab was cut from the bulk crystal, with 5 atomic layers. The lowest 2 are held at the bulk's places. Its lattice is r²SCAN+rVV10's, from our DFT code. Its free atoms were relaxed in r²SCAN in VASP, to a largest force of 0.03 eV/Å. The relaxation was local, and in this one cell, so it can miss a reconstruction of the real face.", "threshold_in_r²SCAN": {"eV": 7.53, "between_eV": [7.333, 7.736], "found": "as the middle of those two kicks, to within 2.7%", "the_Ni_leaves_just_above_it_as": "Ni", "ratio_to_the_frozen_removal_energy": 1.45, "note": "After a kick of 7.333 eV, Ni turns back, with any bonds to the slab stretched far or broken. It then still has 1.6 eV of sideways motion, and wasn't followed further, so it might bounce off, and a kick under this threshold remove it in the end."}, "the_kicked_atoms": {"about": "In r²SCAN, before the kick. Bonds are judged by distance, up to 1.25 times the covalent radii's sum, but none is counted between a compound's cations, and only one for an H on a non-metal. Bader's charges scatter by about 0.1 e between like atoms.", "kicked_mass_Da": 58.7, "depth_of_the_Ni_under_the_highest_atom_Å": 0.0, "bonds_to_the_rest_Å": {"Ni–Ni": [2.41, 2.41, 2.41, 2.41, 2.45, 2.45, 2.45, 2.45]}, "Bader_charges_e": {"the_kicked_Ni": -0.01, "mean_of_the_atoms_that_hold_it": {"Ni": 0.0}}, "the_slab's_moment_μB": 56.4}, "frozen_removal_energy": {"about": "The energy to take the kicked atoms far away with every atom frozen, theirs and the slab's, as single points on the r²SCAN structure. The slab and the free atoms are each neutral, and each the lowest that a few starting spins led to. The other methods start from r²SCAN's electronic states, and only rVV10 has long-range dispersion. Nothing relaxes, so it's more than a desorption energy.", "eV": {"r²SCAN": 5.19, "r²SCAN+rVV10": 5.46, "PBEsol": 6.21, "RPBE": 4.58}, "the_methods": "agree that it costs energy", "spread_eV": 1.64, "spread_%_of_r²SCAN's": 31.5, "moments_in_r²SCAN_μB": {"free Ni": 2, "the slab that is left": 56.13}, "note": "The slab that is left has 49.2 μB in PBEsol and 49.3 μB in RPBE."}, "trials_in_r²SCAN": [{"kick_eV": 7.333, "outcome": "the Ni turned back, while still moving fast sideways", "after_fs": 306, "steps_calculated": 99, "highest_rise_Å": 4.29, "drift_of_the_total_energy_%_of_the_kick": -3.2}, {"kick_eV": 7.736, "outcome": "Ni leaves", "after_fs": 203, "steps_calculated": 76, "highest_rise_Å": 4.71, "binding_that_remains_eV": 0.14, "spare_eV": 0.4, "drift_of_the_total_energy_%_of_the_kick": -3.5}, {"kick_eV": 8.348, "outcome": "Ni leaves", "after_fs": 164, "steps_calculated": 69, "highest_rise_Å": 4.72, "binding_that_remains_eV": 0.13, "spare_eV": 0.94, "drift_of_the_total_energy_%_of_the_kick": -3.1}], "the_slowest_flight_that_left": {"about": "In r²SCAN, after the kick of 7.736 eV. The rise, the kinetic energy and the pull are along the normal, for the centre of mass of the kicked atoms with any ligands that hung on them, less any that have broken away. Their moment is that within the PAW spheres, which hold only part of it.", "columns": ["fs", "rise_Å", "kinetic_energy_eV", "the_cell's_potential_energy_eV", "pull_back_eV_per_Å", "moment_μB"], "rows": [[12.08, 0.54, 5.81, 0.61, 1.35, 1.01], [23.54, 1.03, 5.12, 1.35, 1.51, 1.09], [35.7, 1.51, 4.37, 2.01, 1.65, 1.16], [50.91, 2.05, 3.39, 2.77, 1.9, 1.3], [67.47, 2.56, 2.43, 3.48, 1.8, 1.39], [85.61, 3.03, 1.65, 4.1, 1.56, 1.48], [108.47, 3.5, 1.02, 4.67, 1.1, 1.57], [140.07, 4.0, 0.58, 5.14, 0.67, 1.61], [184.93, 4.53, 0.32, 5.27, 0.35, 1.58]], "hardest_pull_eV_per_Å": 1.92, "at_a_rise_of_Å": 2.27, "as_Ni_comes_clear": {"angle_from_the_normal_deg": 68, "kinetic_energy_of_its_sideways_motion_eV": 1.62, "kinetic_energy_of_the_slab_eV": 0.26, "largest_move_of_an_atom_of_the_slab_Å": 0.21}}, "least_energy_of_a_particle_that_could_give_the_kick": {"about": "By the kinematics of one elastic head-on collision, from the r²SCAN threshold. They hold only for one direct hit from behind the atom, as by an electron that has crossed a thin foil, and aren't thresholds for a plasma's ions.", "an_ion_eV": {"He": 31.5, "Ne": 9.89, "Ar": 7.82, "Kr": 7.78, "Xe": 8.82}, "an_electron_keV": 172.0}, "tests_of_the_method": {"The frozen removal energy in r²SCAN on a shifted 4×4 mesh": {"eV": 5.22, "difference_eV": 0.03, "difference_%": 0.6}}, "structure": {"about": "In Å, with atoms counted from 0.", "cell": [[9.801, 0.0, 0.0], [0.0, 9.801, 0.0], [0.0, 0.0, 20.9]], "symbols": ["Ni", "Ni", "Ni", "Ni", "Ni", "Ni", "Ni", "Ni", "Ni", "Ni", "Ni", "Ni", "Ni", "Ni", "Ni", "Ni", "Ni", "Ni", "Ni", "Ni", "Ni", "Ni", "Ni", "Ni", "Ni", "Ni", "Ni", "Ni", "Ni", "Ni", "Ni", "Ni", "Ni", "Ni", "Ni", "Ni", "Ni", "Ni", "Ni", "Ni", "Ni", "Ni", "Ni", "Ni", "Ni", "Ni", "Ni", "Ni", "Ni", "Ni", "Ni", "Ni", "Ni", "Ni", "Ni", "Ni", "Ni", "Ni", "Ni", "Ni", "Ni", "Ni", "Ni", "Ni", "Ni", "Ni", "Ni", "Ni", "Ni", "Ni", "Ni", "Ni", "Ni", "Ni", "Ni", "Ni", "Ni", "Ni", "Ni", "Ni"], "positions": [[1.225, 1.225, 2.0], [1.225, 3.675, 2.0], [1.225, 6.126, 2.0], [1.225, 8.576, 2.0], [3.675, 1.225, 2.0], [3.675, 3.675, 2.0], [3.675, 6.126, 2.0], [3.675, 8.576, 2.0], [6.126, 1.225, 2.0], [6.126, 3.675, 2.0], [6.126, 6.126, 2.0], [6.126, 8.576, 2.0], [8.576, 1.225, 2.0], [8.576, 3.675, 2.0], [8.576, 6.126, 2.0], [8.576, 8.576, 2.0], [2.45, 2.45, 3.733], [2.45, 4.901, 3.733], [2.45, 7.351, 3.733], [2.45, 0.0, 3.733], [4.901, 2.45, 3.733], [4.901, 4.901, 3.733], [4.901, 7.351, 3.733], [4.901, 0.0, 3.733], [7.351, 2.45, 3.733], [7.351, 4.901, 3.733], [7.351, 7.351, 3.733], [7.351, 0.0, 3.733], [0.0, 2.45, 3.733], [0.0, 4.901, 3.733], [0.0, 7.351, 3.733], [0.0, 0.0, 3.733], [3.675, 3.676, 5.476], [3.675, 6.126, 5.476], [3.675, 8.576, 5.476], [3.675, 1.225, 5.476], [6.126, 3.675, 5.476], [6.126, 6.126, 5.476], [6.126, 8.576, 5.476], [6.126, 1.225, 5.476], [8.576, 3.676, 5.476], [8.576, 6.126, 5.476], [8.576, 8.576, 5.476], [8.576, 1.225, 5.476], [1.225, 3.675, 5.476], [1.225, 6.126, 5.476], [1.225, 8.576, 5.476], [1.225, 1.225, 5.476], [4.9, 4.901, 7.23], [4.901, 7.351, 7.228], [4.901, 0.0, 7.23], [4.9, 2.45, 7.228], [7.351, 4.901, 7.228], [7.351, 7.351, 7.227], [7.351, 0.0, 7.228], [7.351, 2.45, 7.227], [0.0, 4.901, 7.23], [0.0, 7.351, 7.228], [0.0, 0.0, 7.23], [0.0, 2.45, 7.228], [2.45, 4.901, 7.228], [2.45, 7.351, 7.227], [2.45, 0.0, 7.228], [2.45, 2.45, 7.227], [6.126, 6.126, 8.905], [6.126, 8.575, 8.906], [6.126, 1.226, 8.905], [6.126, 3.675, 8.905], [8.575, 6.126, 8.905], [8.576, 8.575, 8.905], [8.575, 1.226, 8.906], [8.576, 3.675, 8.905], [1.226, 6.126, 8.905], [1.226, 8.575, 8.906], [1.226, 1.226, 8.905], [1.226, 3.675, 8.905], [3.675, 6.126, 8.906], [3.675, 8.576, 8.905], [3.675, 1.226, 8.906], [3.675, 3.675, 8.905]], "held_atoms": [0, 1, 2, 3, 4, 5, 6, 7, 8, 9, 10, 11, 12, 13, 14, 15, 16, 17, 18, 19, 20, 21, 22, 23, 24, 25, 26, 27, 28, 29, 30, 31], "kicked_atoms": [64], "direction_of_the_kick": [-0.229, -0.355, 0.906], "moves_of_over_0.2_Å_by_the_end_of_the_trial_at_7.736_eV": {"Ni 64": [-2.62, -3.72, 4.71], "Ni 79": [-0.04, -0.04, 0.2]}}, "run_times": ["r²SCAN relaxation in VASP (80 atoms): 1,221 s on 32 vCPUs (AMD EPYC).", "single point in VASP (r²SCAN), 6 runs (79 to 80 atoms): 1,299 to 4,341 s each on 32 vCPUs (AMD EPYC, Intel Xeon).", "single points of a free atom or molecule in VASP, in several spin states (r²SCAN) (1 atoms): 456 s on 16 vCPUs (AMD EPYC).", "a leg of a r²SCAN trajectory in VASP, 23 runs (80 atoms): 4,040 to 12,827 s each on 32 vCPUs (AMD EPYC, Intel Xeon).", "single points in VASP (r²SCAN, r²SCAN+rVV10, PBEsol, RPBE), 2 runs (79 to 80 atoms): 2,567 to 2,675 s each on 32 vCPUs (AMD EPYC, Intel Xeon).", "single points of a free atom or molecule in VASP, in several spin states (r²SCAN, r²SCAN+rVV10, PBEsol, RPBE) (1 atoms): 834 s on 16 vCPUs (AMD EPYC).", "r²SCAN single point in VASP, with Bader's charges by critic2 (80 atoms): 735 s on 32 vCPUs (Intel Xeon)."]}